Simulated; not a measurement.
{"formula": "Na2YIO6", "space_group": "P2_1/c", "property": "Bader charges", "method": {"name": "r²SCAN, with Bader's analysis of the density", "program": "our DFT code", "known_error": "In our tests on over 100 crystals, our DFT code's and VASP's mean charges of an element differed by 0.01 e in the median, and by about 0.3 e at most, in perchlorates, where our DFT code's match a calculation with all the electrons."}, "notes": ["A Bader charge is not an oxidation state: in a salt it's usually smaller, and in an alloy it also counts how the atoms share the space.", "Our own script averages the atoms' charges, and gives any maximum of the density on a bond between two like atoms of a non-metal or metalloid to those atoms.", "The values leave out spin–orbit coupling.", "The remaining notes are on the crystal's structure and ground state.", "The gap in r²SCAN is typically 20 to 30% too narrow, by our tests."], "values": {"mean_charges_e": {"Na": 0.89, "Y": 2.29, "I": 3.73, "O": -1.3}, "mean_basin_volumes_Å3": {"Na": 8.3, "Y": 12.3, "I": 8.2, "O": 14.8}}, "structure": {"cell": {"a": 5.57, "b": 5.678, "c": 9.698, "beta": 124.89}, "sites": [["Na", "4e", 0.258, 0.038, 0.7492], ["Y", "2a", 0, 0, 0], ["I", "2d", 0.5, 0, 0.5], ["O", "4e", 0.1841, 0.0289, 0.2737], ["O", "4e", 0.2718, 0.6852, 0.0436], ["O", "4e", 0.3714, 0.2286, 0.05]], "relaxed_in": "r²SCAN", "starting_structure": "a calculated one from the Alexandria database"}, "ground_state": {"method": "r²SCAN", "program": "our DFT code", "energy_above_hull_meV_per_atom": 0, "magnetic_order": "none"}, "run_times": {"this_property": ["Our DFT code, r²SCAN single point with Bader charges (20 atoms, 150 k-points): 9 s on 16 vCPUs (AMD EPYC)."]}}